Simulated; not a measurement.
{"formula": "LaNi2Ga", "space_group": "Pmmn", "property": "relaxed structure and formation energy", "method": {"name": "r²SCAN", "program": "dft", "known_error": "On alloys and other crystals with few anions or none in our tests, it missed measured formation enthalpies by 0.05 eV per atom and volumes by 1.5% on average. Its competing phases and elements may have used any of our builds. Put on one zero, their energies agreed within 0.13 meV per atom in nine of ten, but about one magnetic run in fifty ended in another state."}, "notes": ["A learned potential took the relaxation's first steps, and DFT finished it. No distortion of lower symmetry was looked for, except any that an order of spins or orbitals brings, so the crystal may be unstable against one.", "The hull is built from a list of measured and predicted phases of these elements, in the same method. Most of those were relaxed by a learned potential and then loosely by DFT, which in a few left the potential's cell as it was.", "In our tests the cohesive energies of 22 transition metals missed by 0.4 eV per atom on average, and a compound carries its elements' errors in proportion.", "The states at the Fermi level are averaged over about 0.1 eV.", "The formation energy is relative to double hcp La, ferromagnetic fcc Ni and α-Ga."], "values": {"formation_energy_eV_per_atom": -0.501, "energy_above_hull_meV_per_atom": 10, "cohesive_energy_eV_per_atom": 4.52, "band_gap_eV": 0.0, "states_at_fermi_level_per_eV_per_atom": 0.53, "unenhanced_sommerfeld_coefficient_mJ_per_K2_per_mol_of_atoms": 1.26, "density_g_per_cm3": 7.44, "volume_Å3_per_atom": 18.18, "magnetic_order": "none", "dimensions_of_bonding": 3, "is_polar": false, "nearest_neighbours_Å": {"Ni–Ga": 2.44, "La–Ni": 2.82}, "neighbours": {"La": "8 Ni (2 at 2.82, 2 at 3.04 and 4 at 3.18 Å) and 6 Ga (2 at 3.35, 2 at 3.40 and 2 at 3.48 Å)", "Ni": "3 Ga at 2.44 Å, 3 Ni (1 at 2.50 and 2 at 2.57 Å) and 4 La (1 at 2.82, 1 at 3.04 and 2 at 3.18 Å)", "Ga": "6 Ni at 2.44 Å and 6 La (2 at 3.35, 2 at 3.40 and 2 at 3.48 Å) [distorted icosahedron]"}, "lowest_mixture_of_other_formulas": [{"formula": "LaNiGa", "space_group": "P2_1/c", "share_of_atoms": 0.5, "formation_energy_eV_per_atom": -0.615, "structure_is_from": "the Materials Project"}, {"formula": "LaNi4Ga", "space_group": "Cmmm", "share_of_atoms": 0.5, "formation_energy_eV_per_atom": -0.408, "structure_is_by_analogy": true}], "energy_above_that_mixture_meV_per_atom": 10}, "structure": {"origin_choice": 2, "cell": {"a": 4.19, "b": 6.55, "c": 5.301}, "sites": [["La", "2a", 0.25, 0.25, 0.1426], ["Ni", "4e", 0.25, 0.0594, 0.6193], ["Ga", "2b", 0.25, 0.75, 0.3637]], "relaxed_in": "r²SCAN", "before_relaxation": {"source": "a calculated one from the Alexandria database", "space_group": "Pmmn", "origin_choice": 2, "cell": {"a": 4.216, "b": 6.57, "c": 5.334}, "sites": [["La", "2a", 0.25, 0.25, 0.1463], ["Ni", "4e", 0.25, 0.0572, 0.6251], ["Ga", "2b", 0.25, 0.75, 0.3562]]}}, "notes_on_the_results": {"notes": ["Another structure of this formula, one built by analogy with a form of LaNi₂In, in space group Pmma, lies 5 meV per atom below the crystal. That structure has a formation energy of −0.507 eV per atom and 17.7 Å³ per atom, and is listed with 8 atoms in its primitive cell. On its own mesh of k-points, that structure's gap is zero in r²SCAN.", "No lower state came from starting with parallel spins."]}, "run_times": {"relaxation_and_ground_state": ["The learned potential PET-OMat, first guess at the structure, which DFT may not use (8 atoms): 9 s on 4 vCPUs (AMD EPYC).", "r²SCAN single point, 5 runs (8 atoms): from 19 s (72 k-points, spin-polarised) to 49 s (630 k-points) on 4 vCPUs (Intel Xeon), summing to 2.8 min.", "r²SCAN relaxation (8 atoms, 240 k-points, 6 steps): 21 s on 16 vCPUs (Intel Xeon).", "r²SCAN single point with band energies (8 atoms, 300 k-points, bands at 270 k-points): 10 s on 16 vCPUs (Intel Xeon).", "Together these used 20 vCPU-minutes."]}}